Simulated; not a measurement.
{"formula": "ZnSb2O6", "space_group": "P4_2/mnm", "property": "relaxed structure and ground state", "method": {"name": "revPBE+D3", "program": "dft", "in_general": "The crystal is relaxed with density functional theory in a plane-wave PAW code, using revPBE+D3, with spin. That is revPBE, a GGA functional, with the D3(BJ) correction for dispersion forces. DFT starts from a learned potential's guess (PET-MAD or PET-OMat) where that lies near the starting structure, and from the starting structure too where the guess goes far. A few collinear magnetic orders are tried wherever a moment survives, and the relaxation keeps the starting symmetry unless such an order lowers it. All this is at 0 K, for perfectly ordered crystals, without zero-point energy, spin–orbit coupling or a Hubbard U."}, "structure": {"cell": {"a": 4.708, "c": 9.392}, "sites": [["Zn", "2a", 0, 0, 0], ["Sb", "4e", 0, 0, 0.3325], ["O", "4f", 0.31, 0.31, 0], ["O", "8j", 0.3014, 0.3014, 0.3276]], "relaxed_in": "revPBE+D3", "starting_structure": "a measured one from the Crystallography Open Database", "before_relaxation": {"space_group": "P4_2/mnm", "cell": {"a": 4.664, "c": 9.263}, "sites": [["Zn", "2a", 0, 0, 0], ["Sb", "4e", 0, 0, 0.3322], ["O", "4f", 0.315, 0.315, 0], ["O", "8j", 0.304, 0.304, 0.325]]}}, "values": {"volume_Å3_per_atom": 11.57, "density_g_per_cm3": 6.46, "formation_energy_eV_per_atom": -1.361, "band_gap_eV": 0.82, "least_direct_gap_eV": 0.82, "magnetic_order": "none"}, "measured": ["Measured at an unlisted temperature: a = 4.664 Å and c = 9.263 Å (Ercit et al., The Canadian Mineralogist, 2002; COD 9004697). The relaxed volume is 3.3% larger. In the measured cell, the relaxed fractional coordinates put every atom within 0.04 Å of its measured place."], "notes_on_the_results": {"notes": ["Relaxed ZnSb₂O₆: space group P4_2/mnm, 18 atoms in the primitive cell, 11.57 Å³ per atom, 6.46 g/cm³", "Neighbours: Zn has 6 O (2 at 2.06 and 4 at 2.09 Å) [ZnO₆ octahedron, angles 78 to 102°]. Sb has 6 O (2 at 2.00, 2 at 2.01 and 2 at 2.02 Å) [SbO₆ octahedron, angles 78 to 100°]. O1 has 2 Sb at 2.02 Å and 1 Zn at 2.06 Å. O2 has 2 Sb at 2.00 and 2.01 Å and 1 Zn at 2.09 Å. The shortest Zn–Sb distance is 3.12 Å and Sb–Sb 3.15 Å.", "Formation energy: −1.361 eV per atom, from hcp Zn (space group P6_3/mmc), rhombohedral Sb (space group R-3m) and O₂ molecules.", "Magnetism: no moments survive from a start with parallel spins.", "Band gap (revPBE+D3): 0.82 eV, direct, at Γ."]}, "run_times": {"this_calculation": ["revPBE+D3 single point, 3 runs (18 atoms): from 7 s (75 k-points, spin-polarised) to 16 s (256 k-points) on 4 vCPUs, summing to 35 s.", "revPBE+D3 relaxation, 2 runs (18 atoms): 13 s (75 k-points, 6 steps) and 13 s (100 k-points, 2 steps) on 4 vCPUs (Intel Xeon).", "revPBE+D3 single point with band energies, 2 runs (18 atoms, 100 k-points): 10 s (bands at 22 k-points) and 16 s (bands at 65 k-points) on 4 vCPUs (Intel Xeon).", "s-dftd3, D3 dispersion energies at several volumes (18 atoms): 2 s on 4 vCPUs (Intel Xeon).", "Together these used 5.9 vCPU-minutes."]}}